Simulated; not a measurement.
{"formula": "Nb12InSn3", "space_group": "Pmmm", "property": "magnetic ground state among collinear orders", "method": {"name": "r²SCAN", "program": "dft", "known_error": "On metals with no moment on V to Ni or in an f shell in our tests, it told rightly whether a magnet has a net moment or is an antiferromagnet in 4 of 7, gave moments to 7 of 18 that have no magnetic order, and made weak magnets' moments several times too large. Its competing phases and elements may have used any of our builds. Put on one zero, their energies agreed within 0.13 meV per atom in nine of ten, but about one magnetic run in fifty ended in another state."}, "notes": ["The moments are spins alone, and a site's is that within a sphere whose radius is about 0.4 of its atom's shortest bond.", "A label such as Nb1 counts that element's sites, in the structure's order.", "The values leave out spin–orbit coupling."], "caution": "Some of these results are doubtful; see the notes after them.", "values": {"magnetic_order": "ferromagnetic", "kind_of_order_is_decided_in_this_method": false, "net_moment_μB_per_formula_unit": 2.29, "magnetisation_T": 0.089, "site_moments_μB": {"Nb1": 0.12, "Nb2": 0.1, "Nb3": 0.11, "Nb4": 0.1, "Nb5": 0.1}, "spin_polarisation_at_fermi_level_percent": -6, "list_of_orders": [{"order": "parallel spins", "energy_meV_per_magnetic_atom": 0}, {"order": "no moments", "energy_meV_per_magnetic_atom": 2.5}]}, "structure": {"cell": {"a": 5.307, "b": 5.302, "c": 10.615}, "sites": [["Nb", "2i", 0.2488, 0, 0], ["Nb", "2j", 0.2485, 0, 0.5], ["Nb", "2r", 0, 0.5, 0.1247], ["Nb", "2r", 0, 0.5, 0.374], ["Nb", "4v", 0.5, 0.2489, 0.2506], ["In", "1f", 0.5, 0.5, 0], ["Sn", "1h", 0.5, 0.5, 0.5], ["Sn", "2q", 0, 0, 0.2502]], "relaxed_in": "r²SCAN", "starting_structure": "a calculated one from the Materials Project"}, "ground_state": {"method": "r²SCAN", "program": "dft", "energy_above_hull_meV_per_atom": 11}, "notes_on_the_results": {"notes": ["By their coarse meshes of k-points, the list's energies can be several meV off.", "The polarisation is averaged over about 0.1 eV, and is negative since it favours the minority spin.", "The magnetic order is undecided, since the lowest states are too close to rank with confidence. One of them has no moments, and the values are for another. DFT often gives a metal weak moments that the real one lacks, so this one's may not be real.", "This is the lowest state found from ten collinear starts. The list's distances and energies, per Nb, are from rougher runs with fewer k-points, on the structure relaxed from parallel spins. With the full k-points, and relaxed only where that promised a gain, the best other state lies 1.7 meV per Nb higher.", "Its states at the Fermi level have no value with spin–orbit coupling, since the ground state and the further runs with it and without it don't all have the same net moment, which may or may not be the coupling's doing."]}}